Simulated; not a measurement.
{"formula": "La2Rh4SbAs3", "space_group": "P-4m2", "property": "Mössbauer parameters", "of": {"nucleus": "121Sb"}, "method": {"name": "r²SCAN", "program": "dft", "known_error": "In our tests its isomer shifts missed 16 measured ones by 0.5 mm/s on average, and its quadrupole couplings missed 83 measured ones of various elements, three of them Sb's, by 10% in the median."}, "notes": ["The parameters are for atoms at rest. Velocities are for the γ ray of 37.13 keV. The coupling is eQVzz, for the ground level's tabulated quadrupole moment Q of −543 mb (Stone, IAEA, INDC(NDS)-0833, 2021).", "The hyperfine field rests on the calculated magnetic order, leaves out its orbital and dipolar parts, and isn't given as a value. At Sb in Pd₂MnSb it was 15% too large (Phys. Rev. C 13, OSTI 7362589).", "The isomer shift is against InSb, from the density at the nucleus by a straight line that is fitted to the measured shifts of 16 sites. In our tests that line put InSb itself at +0.47 mm/s, and not at zero. How well it ranks similar crystals hasn't been tested.", "Spin–orbit coupling is left out, which can move the gradients at and beside Sb. In our tests it moved some heavy elements' by next to nothing, and Bi's in Bi₂Se₃ by over half.", "The gradients are those of the magnetic state, whose order, uneven filling of the orbitals or slight distortion can give a site a gradient or an asymmetry that the structure's symmetry forbids.", "The remaining notes are on the crystal's structure and ground state.", "The magnetic orders were compared without spin–orbit coupling, which is strong on Rh, and can change which is lowest."], "caution": "The crystal's structure or ground state is in some doubt; see the notes after the results.", "values": {"sites": {"Sb": {"isomer_shift_mm_per_s": 1.0, "quadrupole_coupling_mm_per_s": 7.63, "Vzz_1e21_V_per_m2": -17.4, "asymmetry": 0, "Vzz_axis": "along c", "contact_hyperfine_field_T": null}}}, "structure": {"cell": {"a": 4.37, "c": 10.169}, "sites": [["La", "2g", 0, 0.5, 0.2433], ["Rh", "1a", 0, 0, 0], ["Rh", "1b", 0.5, 0.5, 0], ["Rh", "2g", 0, 0.5, 0.6304], ["Sb", "1c", 0.5, 0.5, 0.5], ["As", "1d", 0, 0, 0.5], ["As", "2g", 0, 0.5, 0.8707]], "relaxed_in": "r²SCAN", "starting_structure": "a calculated one from the Alexandria database"}, "ground_state": {"method": "r²SCAN", "program": "dft", "energy_above_hull_meV_per_atom": 62, "magnetic_order": "ferromagnetic", "kind_of_order_is_decided_in_this_method": false}, "notes_on_the_results": {"notes": ["At Sb the calculation gives a contact hyperfine field of −0.5 T, counted as positive along the crystal's net spin moment.", "By Löwdin's projections, Sb's valence shell holds 1.51 s and 3.27 p electrons, of which the p orbital along the axis of Vzz holds 1.22 electrons, and the two across it 1.02 each on average. These counts move charge from anions to cations, so they compare only between sites with like neighbours, and to about 0.03 electron. In our tests an imbalance of under 0.2 electron followed the gradient poorly. In a few test crystals an s electron was worth about −19 mm/s of shift, and a p electron +1.", "The remaining notes are on the crystal's structure and ground state.", "The magnetic order is undecided, since the lowest states are too close to rank with confidence. DFT often gives a metal weak moments that the real one lacks, so this one's may not be real."]}, "run_times": {"this_property": ["r²SCAN single point with electric field gradients, 2 runs (10 atoms, spin-polarised): 59 s (968 k-points) and 99 s (2,028 k-points) on 16 vCPUs (AMD EPYC).", "r²SCAN single point (10 atoms, 512 k-points, spin-polarised): 39 s on 16 vCPUs (AMD EPYC).", "Together these used 53 vCPU-minutes."]}}